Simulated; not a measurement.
{"formula": "CdZn4Se5", "space_group": "I-4m2", "property": "Raman spectrum", "method": {"name": "harmonic modes at Γ, from force constants, Born charges and Raman tensors by perturbation theory in r²SCAN, with Placzek's formula for a powder's areas at 532 nm and 300 K, off resonance", "program": "The DFT code, with our own scripts for the modes, their symmetries and their areas", "known_error": "In our tests on 40 insulators, half of 110 measured Raman lines were met within 1.4%, and nine in ten within 7%; the line of largest area was the one that is measured strongest in 8 of 10 crystals (whose spectra we took from memory), and no efficiency was set against a measured one."}, "notes": ["Strongest means of largest area. Widths aren't calculated, and a narrow line may stand taller.", "Stability away from Γ wasn't calculated.", "The remaining notes are on the crystal's structure and ground state.", "The gap in r²SCAN is typically 20 to 30% too narrow, by our tests."], "caution": "Some of these results are doubtful; see the notes after them.", "structure": {"cell": {"a": 4.057, "c": 28.986}, "sites": [["Cd", "2a", 0, 0, 0], ["Zn", "4e", 0, 0, 0.2019], ["Zn", "4e", 0, 0, 0.3944], ["Se", "2c", 0, 0.5, 0.25], ["Se", "4f", 0, 0.5, 0.0578], ["Se", "4f", 0, 0.5, 0.6537]], "relaxed_in": "r²SCAN", "starting_structure": "a calculated one from the Materials Project"}, "values": {"lines_allowed_by_symmetry": 18, "strongest_line_cm-1": 236, "strongest_line_percent_of_area": 22, "strongest_line_efficiency_1e-9_per_cm_per_sr": 38, "total_efficiency_1e-9_per_cm_per_sr": 180, "lines": [{"frequency_cm-1": 42, "symmetry": "E", "area_percent_of_strongest": null, "kinetic_energy_and_motion": "Cd 42%, Se 38%, Zn 21%"}, {"frequency_cm-1": 51, "symmetry": "E", "area_percent_of_strongest": "<1", "kinetic_energy_and_motion": "Se 45%, Zn 45%"}, {"frequency_cm-1": 63, "symmetry": "E", "area_percent_of_strongest": 89, "kinetic_energy_and_motion": "Zn 56%, Se 41%"}, {"frequency_cm-1": 71, "symmetry": "E", "area_percent_of_strongest": 3, "kinetic_energy_and_motion": "Zn 62%, Se 38%"}, {"frequency_cm-1": 87, "symmetry": "B2", "area_percent_of_strongest": "<1", "kinetic_energy_and_motion": "Se 46%, Cd 29%, Zn 25%"}, {"frequency_cm-1": 91, "symmetry": "A1", "area_percent_of_strongest": 71, "kinetic_energy_and_motion": "Se 54%, Zn 46%"}, {"frequency_cm-1": 158, "symmetry": "B2", "area_percent_of_strongest": "<1", "kinetic_energy_and_motion": "Se 41%, Zn 32%, Cd 27%"}, {"frequency_cm-1": 166, "symmetry": "A1", "area_percent_of_strongest": 57, "kinetic_energy_and_motion": "Se 55%, Zn 45%"}, {"frequency_cm-1": 175, "symmetry": "E", "area_percent_of_strongest": 14, "kinetic_energy_and_motion": "Se 68%, Cd 30%"}, {"frequency_cm-1": 196, "symmetry": "B2", "area_percent_of_strongest": 10, "kinetic_energy_and_motion": "Se 58%, Zn 27%; stretches Zn–Se"}, {"frequency_cm-1": 200, "symmetry": "E", "area_percent_of_strongest": 28, "kinetic_energy_and_motion": "Zn 51%, Se 49%; stretches Zn–Se"}, {"frequency_cm-1": 201, "symmetry": "E", "area_percent_of_strongest": 6, "kinetic_energy_and_motion": "Se 50%, Zn 50%; stretches Zn–Se"}, {"frequency_cm-1": 204, "symmetry": "E", "area_percent_of_strongest": 15, "kinetic_energy_and_motion": "Se 59%, Zn 41%; stretches Zn–Se"}, {"frequency_cm-1": 206, "symmetry": "E", "area_percent_of_strongest": 6, "kinetic_energy_and_motion": "Se 62%, Zn 38%; stretches Zn–Se"}, {"frequency_cm-1": 208, "symmetry": "B2", "area_percent_of_strongest": 4, "kinetic_energy_and_motion": "Se 55%, Zn 37%; stretches Zn–Se"}, {"frequency_cm-1": 213, "symmetry": "A1", "area_percent_of_strongest": 60, "kinetic_energy_and_motion": "Zn 55%, Se 45%; stretches Zn–Se"}, {"frequency_cm-1": 233, "symmetry": "B2", "area_percent_of_strongest": 1, "kinetic_energy_and_motion": "Se 48%, Zn 44%; stretches Zn–Se"}, {"frequency_cm-1": 236, "symmetry": "A1", "area_percent_of_strongest": 100, "kinetic_energy_and_motion": "Zn 54%, Se 46%; stretches Zn–Se"}], "optical_modes_by_where_symmetry_allows_them": {"Raman": "4A1", "Raman and infrared": "5B2 + 9E"}, "mean_electronic_permittivity": 6.47}, "ground_state": {"method": "r²SCAN", "program": "dft", "energy_above_hull_meV_per_atom": 9, "magnetic_order": "none"}, "notes_on_the_results": {"notes": ["Its lines under 50 cm⁻¹ aren't counted among the strongest, in the shares or in the efficiencies. They lie close to the laser's own line, and their areas go nearly as the inverse square of an unsure frequency. As calculated, and in percent of the strongest line above 50 cm⁻¹, the area is 430 at 42 cm⁻¹.", "The line at 63 cm⁻¹ is 89% as strong as the strongest, so a small error could make them change places.", "With a least direct gap of only 1.59 eV in r²SCAN, the Raman strengths are rough, and in our test a gap of 1.2 eV gave ZnO the wrong strongest line. They grow fast as a gap narrows, so any error in the gap shows in them, and a laser of 2.33 eV that is near the real gap, or above it, gives other strengths, by resonance.", "Polar modes are given at their transverse frequencies, with only the Raman area that is scattered within about 15 cm⁻¹ of those. Their longitudinal and oblique waves scatter at other frequencies, up to 241 cm⁻¹, and are left out of the lines, the total and the shares.", "The remaining notes are on the crystal's structure and ground state.", "Learned potentials relaxed some other structures of this formula and put them higher, and DFT didn't calculate them, so one may still be lower."]}, "run_times": {"this_property": ["r²SCAN DFPT Γ-point phonons, permittivity and Born charges with their ground state (10 atoms, 81 k-points, 200-point k-mesh for the density and further k-points of its own for the field's response): 99 s on 16 vCPUs (AMD EPYC).", "r²SCAN DFPT Raman tensors and χ⁽²⁾ with their ground state (10 atoms, 49 k-points, 392-point k-mesh for the density and further k-points of its own for the field's response): 9.5 min on 16 vCPUs (AMD EPYC).", "Together these used 3.0 vCPU-hours."]}}